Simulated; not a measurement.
{"formula": "Yb2Ti2O7", "space_group": "Fd-3m", "property": "the elastic constants, and the bulk, shear and Young's moduli", "method": {"name": "small strains, starting from the crystal as relaxed in vdW-DF2", "program": "VASP 6.6.1", "run_in": "vdW-DF2", "as_run": ["VASP strained the relaxed crystal, in vdW-DF2."], "in_general": "The cell is strained slightly along each independent direction, its atoms are relaxed, and the elastic constants are read from the stresses, in the ground state's own method and magnetic order. The moduli are Hill's means for a dense polycrystal at 0 K. They say how a perfect crystal gives at first, and nothing of when it yields or breaks. Our DFT code, VASP or ABINIT gives the forces and stresses, and our own scripts fit the constants to them. Outside our DFT code they also relax the atoms, and they correct VASP's stress for its cutoff.", "caveats": ["The ground state's runs didn't search the filling of the open d or f shell, so a state of lower energy, perhaps with a gap, may have been missed."]}, "notes": ["VASP strained the relaxed crystal, in vdW-DF2."], "structure": {"origin_choice": 2, "cell": {"a": 10.276}, "sites": [["Yb", "16c", 0, 0, 0], ["Ti", "16d", 0.5, 0.5, 0.5], ["O", "8a", 0.125, 0.125, 0.125], ["O", "48f", 0.4209, 0.125, 0.125]], "relaxed_in": "vdW-DF2", "starting_structure": "a measured one from the Crystallography Open Database"}, "values": {"bulk_modulus_in_GPa": null, "shear_modulus_in_GPa": null, "Young's_modulus_in_GPa": null}, "notes_on_the_results": {"notes": ["Stiffness: no result. A strained cell's calculation didn't finish."]}, "run_times": {"this_calculation": ["The learned potential PET-OMat, finite-difference Hessian to precondition DFT's relaxation (22 atoms): 13 s on 4 vCPUs (AMD EPYC).", "VASP, vdW-DF2 relaxation in a fixed cell for the elastic constants, unfinished (22 atoms, 8×8×8 k-mesh, spin-polarised): 5.0 h on 32 vCPUs (Intel Xeon).", "Together these used 160 vCPU-hours."]}}